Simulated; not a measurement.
{"formula": "KNa2HgF6", "space_group": "R3", "property": "magnetic ordering temperature, exchange couplings and magnons", "method": {"name": "r²SCAN linear response, with a classical Monte Carlo", "program": "The DFT code and UppASD 6.0.2"}, "notes": ["These values belong to the calculated collinear order, which may well not be the real one, and another order would have others.", "The spins are turned slightly, with all the electrons free to relax, and the energy is mapped on E = −Σ J e·e over pairs of unit vectors, so a positive J favours parallel spins.", "The Curie–Weiss temperature is much rougher than an ordering temperature, and can have the wrong sign where couplings compete.", "A coupling's neighbours are the number of such pairs that an atom of its first site has, on average.", "An element's sites are numbered as they come in the structure.", "The values leave out spin–orbit coupling.", "The remaining notes are on the crystal's structure and ground state.", "Without a U, r²SCAN can turn an insulating oxide or halide with moments into a metal.", "r²SCAN can give a metal moments that are too large, or that the real one lacks, and can choose the wrong order."], "caution": "Some of these results are doubtful; see the notes after them.", "values": {"curie_temperature_K": 19, "mean_field_temperature_K": 25, "curie_weiss_temperature_K": 25, "model_keeps_the_order": true, "magnon_bandwidth_meV": 18, "spin_wave_stiffness_meV_Å2": 74, "exchange_stiffness_pJ_per_m": 0.19, "mean_spins_with_what_they_induce_μB": {"Hg": 1.0}, "chief_couplings": [{"pair": "Hg–Hg", "distance_Å": 5.88, "neighbours": 6, "J_meV": 0.8}, {"pair": "Hg–Hg", "distance_Å": 6.25, "neighbours": 6, "J_meV": 0.22}, {"pair": "Hg–Hg", "distance_Å": 8.58, "neighbours": 6, "J_meV": 0.03}]}, "structure": {"cell": {"a": 5.88, "c": 15.746}, "sites": [["K", "3a", 0, 0, 0], ["Na", "3a", 0, 0, 0.2106], ["Na", "3a", 0, 0, 0.7248], ["Hg", "3a", 0, 0, 0.5215], ["F", "9b", 0.0042, 0.3468, 0.7907], ["F", "9b", 0.0925, 0.729, 0.2819]], "relaxed_in": "r²SCAN", "starting_structure": "a calculated one from the Alexandria database"}, "ground_state": {"method": "r²SCAN", "program": "dft", "energy_above_hull_meV_per_atom": 65, "magnetic_order": "ferromagnetic", "kind_of_order_is_decided_in_this_method": false}, "notes_on_the_results": {"notes": ["No d or f shell in it has a moment of over 0.25 μB, so the model takes the atoms with the largest moments for its spins. Such moments needn't act as rigid spins, so its temperatures may be far off.", "An oxide or a halide without a gap is often a false metal, whose couplings can be far from the real crystal's.", "In this calculation it is a metal. The moments on F1 (0.10 μB) and F2 (0.14 μB) count as induced, and not as spins. Induced moments are by Hirshfeld's partitioning.", "All of one atom's couplings add up to: Hg +6.37 meV. The model fades them out between 12 and 24 Å, and each sum is of the faded ones, though the chief couplings are given whole.", "In the model this order is stable against every small turn, so no spiral, canting or other order lies lower.", "Moments this small change their size as they turn, which the model leaves out, so the temperatures may be wrong by a factor of two or more.", "The magnons are from linear spin-wave theory without anisotropy. Their stiffness is the geometric mean of three principal values that run from 42 to 97 meV Å². The higher magnons would be broadened by the electrons' spin flips. The model holds these small moments at a fixed size, so its magnons may be far off.", "The response is on a k-mesh of 729 points, with a smearing of 0.1 eV.", "A metal's distant couplings converge slowly. In our test on 142 metals of up to 16 atoms, by the force theorem, a k-mesh 1.5 times as fine, with the couplings faded out by 36 Å, changed the mean-field temperature by a median 1%. It changed those stiffnesses and magnon speeds that we would give as values by a median 3%, and one in ten by over 14%, and it reversed the order's stability against small turns in 9 of the metals.", "The remaining notes are on the crystal's structure and ground state.", "The magnetic order is undecided, since the lowest states are too close to rank with confidence.", "The Hg ions lie on a symmetry axis and, by a rough count from the net moment, may have their d level partly filled. Uniform strains that split it led to no clearly lower state, but no run started from a Jahn–Teller distortion that alternates from ion to ion. So r²SCAN could have missed a gap that needs such a distortion, or an order of the orbitals or charges."]}, "run_times": {"this_property": ["r²SCAN single point (10 atoms, 100 k-points, spin-polarised, light settings): 6 s on 4 vCPUs (AMD EPYC).", "r²SCAN single point with exchange couplings (10 atoms, 9×9×9 k-mesh, spin-polarised): 29 min on 8 vCPUs (Intel Xeon).", "UppASD, classical Heisenberg Monte Carlo temperature scan with the model's ground state and spin waves (1 spin and 181 couplings per cell, supercells of some thousands of spins): 80 s on 2 vCPUs (AMD EPYC).", "Together these used 3.9 vCPU-hours."]}}